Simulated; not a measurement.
{"formula": "ThOSe", "space_group": "P4/nmm", "property": "doping limits", "method": {"name": "r²SCAN supercells of the charged native defects, at one k-point, corrected for their size, and set against HSE06's band edges", "program": "VASP 6.6.1, with our DFT code for the band edges and the permittivity, and pydefect 0.10.1 for the correction", "known_error": "Where two crystals' limits differed by 0.75 eV or more, the one with the lower value had reached the higher measured carrier density in 26 of 26 p-type pairs, mostly against three oxides, and 36 of 47 n-type ones, and in wide gaps the limits can be too hopeful by 0.7 eV or more."}, "notes": ["The limits are from vacancies of Th, O and Se; interstitial Th, O and Se; the antisites O on Th, Se on Th, Th on O and Th on Se. Net charges are in brackets, with any spin. With its electrons paired, each is taken at its usual charges, or, if it has none, at growing charges of both signs, up to one that is too great for it, and beyond 4 only as far as its ions' full charges lead. Unpaired electrons are tried where one of those states has a level for them. A listed state needn't be the defect's stable one anywhere in the gap, and at a high charge may include carriers that the host traps beside it. The supercell has 48 atoms, and its images lie 10.7 Å apart. There, at one mean-value k-point, away from Γ, VASP relaxed 71 defect structures with PBEsol, and then, with r²SCAN, each defect's best at each charge that it held. A relaxation stops, often at its first step in the second functional, once it is predicted to gain under 4 meV more in the first or 8 meV in the second, and that gain is counted. One that runs out of steps may have up to 50 meV left. The size correction (after Kumagai and Oba) uses a static permittivity of 22 to 26 by axis.", "A limit is the Fermi level at which the first of these native defects costs nothing, and says nothing of whether a dopant dissolves or is shallow.", "The remaining notes are on the crystal's structure and ground state.", "The gap in r²SCAN is typically 20 to 30% too narrow, by our tests.", "With spin–orbit coupling a gap in r²SCAN is usually too narrow, so it needn't be nearer the real one than the gap without."], "values": {"host_band_gap_eV": 1.61, "p_type_limit_above_valence_band_eV": -0.36, "n_type_limit_below_conduction_band_eV": -1.44, "growth_for_these_limits": "the best for each doping"}, "structure": {"origin_choice": 2, "cell": {"a": 4.038, "c": 7.071}, "sites": [["Th", "2c", 0.25, 0.25, 0.1876], ["O", "2a", 0.75, 0.25, 0], ["Se", "2c", 0.25, 0.25, 0.6384]], "relaxed_in": "r²SCAN", "starting_structure": "a measured one from the Crystallography Open Database"}, "ground_state": {"method": "r²SCAN", "program": "our DFT code", "energy_above_hull_meV_per_atom": 0, "magnetic_order": "none"}, "notes_on_the_results": {"notes": ["Aligned by the mean electrostatic potential, HSE06's valence-band top lies 0.28 eV below r²SCAN's, and its conduction-band bottom 0.09 eV above r²SCAN's, whose gap is 1.24 eV with the supercell's settings. These values leave out spin–orbit coupling, which narrows the ground state's gap by 0.20 eV. The chemical potentials are bounded by the crystal's competing phases, calculated in our DFT code with r²SCAN at 0 K, and by O₂ at 1000 K and 1 bar, with free energies from CODATA and the NIST-JANAF tables. Any lower form of its own formula is ignored.", "p-type limit: −0.36 eV, counted from the valence-band top into the gap, and so inside the band. Only with the Fermi level there would the Se vacancy (2+) cost nothing. This is in the growth that favours p-type doping most, with chemical potentials, counted from the elements at 0 K, of −6.77 eV for Th, −2.91 eV for O and 0.00 eV for Se, in equilibrium with elemental Se and solid ThO₂ from the Materials Project.", "In that growth, with the Fermi level at the valence-band top, the formation energies, in the order in which the donors would pin it, are 0.73 eV for the Se vacancy (2+), 1.20 eV for the O vacancy (2+), 7.94 eV for Th on Se (6+), 7.79 eV for Th on Se (5+, spin 1/2), 11.00 eV for Th on O (6+), 1.99 eV for the O vacancy (+, spin 1/2), 8.25 eV for Th on Se (4+), 11.08 eV for Th on O (5+, spin 1/2), 8.92 eV for interstitial Th (4+), 11.73 eV for Th on O (4+), 9.19 eV for Th on Se (3+, spin 3/2), 10.07 eV for interstitial Th (3+, spin 1/2), 12.80 eV for Th on O (3+, spin 1/2), 11.77 eV for Th on Se (2+), 14.07 eV for Th on O (2+, spin 1) and 15.70 eV for Th on O (+, spin 1/2). Where a defect costs more at a greater charge, by these energies it never takes that charge with the Fermi level in the gap. Around the Se vacancy (2+), its 5 nearest Th (at first 3.11 to 3.19 Å away) move about 0.1 Å outwards, its 4 nearest O (at first 3.26 Å away) move about 0.15 Å inwards, and its 4 nearest Se (at first 3.46 Å away) move about 0.15 Å inwards.", "n-type limit: −1.44 eV, counted from the conduction-band bottom into the gap, and so inside the band. Only with the Fermi level there would the Th vacancy (4−) cost nothing. This is in the growth that favours n-type doping most, with chemical potentials, counted from the elements at 0 K, of −0.11 eV for Th, −6.24 eV for O and −3.33 eV for Se, in equilibrium with solid ThO₂ from the Materials Project and solid ThSe from the Materials Project.", "In that growth, with the Fermi level at the conduction-band bottom, the formation energies, in the order in which the acceptors would pin it, are 5.74 eV for the Th vacancy (4−), 12.88 eV for O on Th (6−), 12.65 eV for O on Th (5−, spin 1/2), 10.99 eV for Se on Th (4−), 5.52 eV for interstitial O (2−), 5.53 eV for Th on Se (2−), 11.56 eV for O on Th (4−), 11.39 eV for Se on Th (3−, spin 1/2), 8.32 eV for interstitial Se (2−), 13.51 eV for O on Th (3−, spin 1/2), 4.73 eV for Th on Se (−, spin 1/2), 11.37 eV for Se on Th (2−), 5.89 eV for interstitial O (−, spin 1/2), 14.08 eV for O on Th (2−), 8.28 eV for interstitial Se (−, spin 1/2) and 11.94 eV for Se on Th (−, spin 1/2). Where a defect costs more at a greater charge, by these energies it never takes that charge with the Fermi level in the gap. For a lower form of O on Th (2−) there is only a rough estimate from PBEsol, by which it would pin the Fermi level later. Around the Th vacancy (4−), its 4 nearest O (at first 2.42 Å away) move about 0.25 Å outwards.", "O on Th (2+), O on Th (+), Se on Th (2+) and Se on Th (+) are left out, since each doesn't hold that charge here, and takes electrons from the valence band or from distant atoms. The Se vacancy (2−), the Se vacancy (−), Se on Th (6−), Se on Th (5−), Th on O (2−), Th on O (−), Th on Se (4−) and Th on Se (3−) are left out, since each doesn't hold that charge here, and gives electrons to the conduction band or to distant atoms. Whether a defect holds a charge was tested only in PBEsol or r²SCAN, so a state that is left out might be held with the Fermi level between r²SCAN's band edge and HSE06's. Both limits lie beyond r²SCAN's own band edges, so such a state could pin the Fermi level sooner. A hole or an electron in a wide orbital that is made of a band's own states is taken to move with that band's edge from r²SCAN to HSE06. The formation energies above include that change, which is 0.35 eV for Th on Se (2−) and 0.27 eV for Th on Se (−, spin 1/2). Far inside a band, a charge state that wasn't calculated can form first. So may one that the defect doesn't hold at the band's edge. Such a limit can therefore be too hopeful, by up to about 1 eV."]}, "run_times": {"this_property": ["Our DFT code, r²SCAN single point (6 atoms, 72 k-points): 6 s on 4 vCPUs (AMD EPYC).", "Our DFT code, HSE06 single point (6 atoms, 128 k-points): 35 s on 16 vCPUs (AMD EPYC).", "Our DFT code, r²SCAN single point with band energies (6 atoms, 144 k-points, bands at 4 k-points): 7 s on 4 vCPUs (AMD EPYC).", "Our DFT code, r²SCAN DFPT Γ-point phonons, permittivity and Born charges with their ground state (6 atoms, 192 k-points, further k-points of its own for the field's response): 34 s on 16 vCPUs (AMD EPYC).", "pydefect, finite-size charge corrections, 106 runs: 2 to 4 s each on 4 vCPUs, summing to 4.1 min.", "Its runs, timed or not, include those on the perfect crystal, and any on an element, but not those behind its hull of competing phases."]}}